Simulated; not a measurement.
{"material": "amorphous C₃₈H₃₃Si₂₉ at 2.379 g/cm³", "family": "covalent amorphous films", "design": {"base": "C", "second": "Si", "second_percent": 29, "third": "H", "third_percent": 33, "fourth": null, "fourth_percent": 0, "packing": 102}, "nominal_atomic_percent": {"C": 38.0, "H": 33.0, "Si": 29.0}, "method": "One cell of this glass, which learned potentials quenched from the melt and DFT then relaxed. One cell's values scatter about the glass's. Springs hindered gas molecules from forming while it was hot, and where there is Si they also hinder any O from bonding to C or H. The density is an input. So fast a quench leaves far more dangling bonds than a real film has, and the composition may really crystallise or unmix. VASP then calculated the cells in r²SCAN+rVV10 at one k-point, without spin. A cell counts as relaxed if no force is over 0.15 eV/Å. A learned potential proposes how the ions follow a strain or a field, and directions in which it slides are pinned. That can leave one cell's modulus a fifth too high. The moduli are Voigt's averages, an upper bound. Neighbours are counted within 0.4 Å of the sum of their covalent radii but not across four-membered rings, and their means are over the atoms other than hydrogen. The mean bond length averages each kind of bond's median, and leaves out bonds to hydrogen. The formation energy is from the elements' crystals and molecules, whose runs had their own cutoff and k-meshes, with no correction. The electrons' responses are plain r²SCAN's. The spectrum is of independent electrons on a finer mesh, with the empty bands raised by HSE06's shift. The index is at 633 nm, from ε∞ in a finite field, with that spectrum's dispersion. A defect's absorption can pull a cell's index below √ε∞.", "check_against_measurements": {"summary": "Against measurements on deposited films, at their measured densities, this method's mean error, and its root-mean-square error in a change, were: Young's modulus 15% high and 31% (9 cases, and 4 with no value); index 31% high and 76% (10 cases, and 7 with no value); dielectric constant κ 4% low and 23% (13 cases, and 1 with no value). Over amorphous materials of all sorts, they were 1% high and 2% for 50 bond lengths, and 1% high and 13% for 53 coordination numbers. The index did no better than predicting no change. No formation energy or thermal conductivity was compared.", "properties": {"Young's modulus": {"bar": "missed, with an error in a change of 31%, against a bar of 22% and 143% for predicting no change", "least_change_taken_as_resolved": "37%"}, "dielectric constant κ": {"bar": "missed, with an error in a change of 23%, against a bar of 15% and 40% for predicting no change", "least_change_taken_as_resolved": "27%"}, "mean bond length": {"bar": "missed, with an error in a change of 2.7% among films, against a bar of 2% and 22% for predicting no change", "least_change_taken_as_resolved": "4%"}, "mean coordination number": {"bar": "missed, with an error in a change of 13% (15% among films), against a bar of 10% and 69% for predicting no change", "least_change_taken_as_resolved": "17%"}}, "failed": {"refractive index": "an error in a change of 76%, against a bar of 3.5% and 18% for predicting no change"}}, "atoms_in_the_cell": {"C": 49, "H": 42, "Si": 37}, "density_g_per_cm3": 2.379, "youngs_modulus_gpa": 207.845, "mean_coordination": 3.953, "mean_bond_length_angstrom": 1.877, "formation_energy_ev_per_atom": 0.011, "pressure_gpa": -0.294, "bulk_modulus_gpa": 114.89, "shear_modulus_gpa": 86.712, "hse06_gap_between_levels_at_gamma_ev": 0.299, "failures": ["It gave no response to a field. Its gap in r²SCAN is under 0.25 eV, which is too narrow for a finite field."], "structure_from_the_learned_potential": {"cubic_cell_side_angstrom": 10.524, "positions_angstrom": {"C": [[5.119, 5.165, 6.82], [1.619, 0.502, 2.802], [6.551, 6.683, 8.822], [3.888, 5.612, 4.17], [7.399, 2.43, 1.612], [6.536, 3.495, 4.608], [10.14, 9.859, 0.65], [3.413, 2.485, 7.834], [8.804, 4.834, 2.834], [3.349, 0.034, 6.552], [4.87, 0.035, 9.333], [10.009, 4.182, 5.424], [10.401, 2.357, 0.963], [0.835, 7.804, 2.601], [3.672, 9.415, 3.761], [7.67, 3.866, 7.708], [2.035, 0.541, 10.252], [8.634, 7.253, 1.129], [10.107, 6.008, 8.207], [0.952, 9.155, 5.271], [2.55, 3.404, 0.173], [5.99, 8.522, 5.987], [0.344, 10.122, 8.09], [8.422, 1.336, 9.385], [2.974, 6.192, 1.644], [2.537, 5.264, 8.124], [2.175, 5.137, 6.657], [8.863, 9.17, 3.522], [7.012, 10.015, 0.985], [5.072, 4.208, 2.116], [1.648, 7.813, 9.891], [4.479, 1.393, 1.524], [8.958, 1.319, 6.62], [1.156, 1.595, 5.774], [0.413, 5.383, 0.736], [6.072, 1.136, 6.827], [4.01, 2.232, 4.512], [5.141, 4.165, 9.761], [1.348, 3.912, 3.076], [8.442, 4.376, 10.229], [9.162, 1.907, 3.809], [3.675, 7.607, 6.662], [0.842, 6.566, 3.607], [0.309, 2.855, 8.468], [5.671, 5.636, 1.998], [3.918, 8.983, 1.228], [6.458, 0.576, 3.755], [8.578, 10.501, 5.916], [4.452, 8.657, 2.655]], "H": [[7.489, 7.228, 8.682], [7.945, 8.568, 3.583], [1.293, 8.209, 5.706], [7.467, 5.797, 5.751], [6.122, 7.136, 9.724], [9.007, 4.526, 5.65], [5.967, 5.906, 0.986], [0.748, 3.116, 7.501], [1.62, 3.026, 3.636], [5.515, 8.9, 2.7], [5.951, 3.59, 2.088], [7.632, 7.33, 1.553], [2.813, 7.703, 7.319], [9.987, 6.24, 7.149], [7.329, 9.323, 1.756], [9.195, 7.783, 5.921], [5.871, 0.373, 9.593], [2.59, 4.371, 10.19], [5.976, 10.145, 3.949], [6.472, 8.155, 5.072], [3.368, 5.485, 0.929], [9.459, 6.712, 8.732], [0.441, 5.172, 10.184], [8.264, 5.638, 3.347], [2.884, 8.65, 1.241], [6.575, 5.687, 2.597], [1.988, 4.121, 6.296], [6.261, 9.467, 0.428], [7.194, 9.573, 8.086], [0.106, 4.558, 6.212], [0.868, 6.932, 4.63], [8.381, 9.096, 9.397], [8.518, 7.588, 0.097], [6.784, 3.093, 1.009], [4.984, 9.503, 9.066], [10.092, 9.423, 7.75], [4.829, 5.135, 10.187], [1.341, 5.762, 6.341], [9.82, 1.897, 2.927], [4.397, 8.307, 0.51], [1.048, 1.049, 3.561], [2.731, 7.909, 9.762]], "Si": [[6.754, 4.547, 6.169], [8.474, 10.239, 10.328], [9.614, 9.049, 5.254], [0.93, 9.597, 9.764], [6.961, 9.956, 6.692], [0.74, 0.788, 1.15], [1.448, 10.465, 6.509], [1.747, 9.282, 3.547], [5.45, 7.048, 7.246], [6.868, 4.743, 9.203], [5.814, 1.796, 5.034], [9.419, 4.245, 8.612], [9.75, 8.556, 1.987], [3.684, 5.893, 5.916], [1.451, 6.927, 1.052], [3.784, 0.153, 0.317], [4.758, 3.928, 3.912], [7.935, 3.217, 3.256], [8.745, 2.558, 0.299], [9.113, 5.452, 1.082], [4.365, 6.741, 2.699], [3.482, 0.902, 3.161], [4.106, 4.214, 8.183], [7.56, 1.982, 7.691], [1.338, 6.352, 8.774], [8.262, 0.335, 4.086], [1.045, 3.673, 1.265], [4.439, 0.912, 7.763], [4.292, 3.196, 0.761], [4.132, 9.118, 5.647], [2.899, 1.878, 6.007], [10.412, 4.879, 3.742], [10.052, 2.285, 5.421], [2.025, 2.28, 9.283], [6.305, 0.97, 1.911], [2.323, 5.446, 3.213], [9.921, 1.228, 8.202]]}}, "structure_relaxed_by_dft": {"cubic_cell_side_angstrom": 10.524, "positions_angstrom": {"C": [[5.116, 5.16, 6.825], [1.625, 0.524, 2.811], [6.528, 6.671, 8.844], [3.911, 5.62, 4.165], [7.402, 2.419, 1.622], [6.543, 3.503, 4.611], [10.143, 9.862, 0.652], [3.407, 2.486, 7.833], [8.815, 4.835, 2.834], [3.344, 0.044, 6.548], [4.874, 0.032, 9.332], [9.997, 4.207, 5.432], [10.415, 2.378, 0.93], [0.852, 7.823, 2.597], [3.684, 9.436, 3.766], [7.663, 3.871, 7.708], [2.038, 0.545, 10.259], [8.624, 7.256, 1.128], [10.088, 6.009, 8.193], [0.949, 9.195, 5.263], [2.558, 3.403, 0.161], [5.978, 8.509, 6.003], [0.339, 10.114, 8.086], [8.403, 1.331, 9.388], [2.996, 6.195, 1.64], [2.52, 5.251, 8.121], [2.164, 5.143, 6.65], [8.857, 9.153, 3.532], [7.012, 9.996, 0.993], [5.074, 4.203, 2.114], [1.653, 7.817, 9.872], [4.483, 1.405, 1.518], [8.952, 1.329, 6.621], [1.159, 1.644, 5.81], [0.422, 5.412, 0.719], [6.066, 1.141, 6.83], [4.015, 2.252, 4.512], [5.147, 4.126, 9.761], [1.344, 3.902, 3.074], [8.445, 4.371, 10.225], [9.165, 1.904, 3.803], [3.651, 7.613, 6.671], [0.868, 6.573, 3.607], [0.319, 2.815, 8.486], [5.705, 5.623, 1.995], [3.909, 8.988, 1.234], [6.456, 0.584, 3.756], [8.572, 10.5, 5.913], [4.467, 8.67, 2.661]], "H": [[7.469, 7.215, 8.678], [7.93, 8.555, 3.587], [1.312, 8.256, 5.709], [7.479, 5.812, 5.753], [6.124, 7.129, 9.761], [8.993, 4.581, 5.634], [6.019, 5.872, 0.979], [0.773, 3.038, 7.495], [1.609, 2.99, 3.599], [5.531, 8.933, 2.696], [5.935, 3.554, 2.089], [7.62, 7.334, 1.557], [2.753, 7.693, 7.29], [9.93, 6.261, 7.14], [7.347, 9.333, 1.787], [9.239, 7.755, 5.941], [5.879, 0.381, 9.589], [2.601, 4.37, 10.175], [5.981, 10.148, 3.973], [6.477, 8.144, 5.092], [3.386, 5.499, 0.911], [9.439, 6.693, 8.758], [0.431, 5.197, 10.158], [8.28, 5.649, 3.35], [2.865, 8.676, 1.277], [6.603, 5.66, 2.612], [1.985, 4.125, 6.265], [6.268, 9.414, 0.449], [7.21, 9.578, 8.104], [0.091, 4.562, 6.239], [0.892, 6.932, 4.637], [8.396, 9.086, 9.381], [8.514, 7.6, 0.093], [6.803, 3.086, 0.998], [4.994, 9.497, 9.055], [10.086, 9.41, 7.741], [4.832, 5.096, 10.2], [1.34, 5.782, 6.322], [9.828, 1.906, 2.924], [4.357, 8.296, 0.505], [1.035, 1.068, 3.562], [2.736, 7.944, 9.717]], "Si": [[6.76, 4.555, 6.167], [8.463, 10.222, 10.331], [9.611, 9.037, 5.265], [0.934, 9.593, 9.761], [6.958, 9.952, 6.707], [0.744, 0.773, 1.155], [1.452, 10.453, 6.543], [1.756, 9.289, 3.544], [5.432, 7.044, 7.275], [6.865, 4.733, 9.215], [5.818, 1.802, 5.035], [9.408, 4.239, 8.59], [9.746, 8.55, 1.992], [3.687, 5.9, 5.91], [1.483, 6.946, 1.047], [3.794, 0.151, 0.321], [4.767, 3.936, 3.915], [7.934, 3.231, 3.261], [8.711, 2.57, 0.289], [9.117, 5.46, 1.076], [4.401, 6.748, 2.687], [3.498, 0.919, 3.16], [4.11, 4.218, 8.184], [7.543, 1.991, 7.695], [1.309, 6.365, 8.76], [8.25, 0.322, 4.09], [1.071, 3.722, 1.246], [4.447, 0.91, 7.765], [4.3, 3.194, 0.761], [4.133, 9.108, 5.649], [2.945, 1.881, 6.011], [10.419, 4.897, 3.747], [10.016, 2.32, 5.417], [2.037, 2.266, 9.285], [6.298, 0.953, 1.914], [2.342, 5.44, 3.205], [9.901, 1.211, 8.213]]}}, "run_times": ["melt and quenches on learned NEPs in LAMMPS, and an anneal on PET-MAD-S 1.6, 6 runs (127 to 132 atoms): 7,314 to 7,699 s each on 4 vCPUs (AMD EPYC).", "r²SCAN+rVV10 relaxation in VASP, 6 runs (127 to 132 atoms): 287 to 860 s each on 16 vCPUs (AMD EPYC).", "r²SCAN response to a field in VASP, with no result: 118 s on 16 vCPUs (AMD EPYC).", "r²SCAN+rVV10 elastic constants in VASP, 6 runs (127 to 132 atoms): 665 to 1,315 s each on 16 vCPUs (AMD EPYC, Intel Xeon).", "HSE06 levels in VASP, 4 runs (127 to 132 atoms): 69 to 365 s each on 16 vCPUs (Intel Xeon).", "r²SCAN optical spectrum in VASP, 4 runs (127 to 132 atoms): 263 to 698 s each on 16 vCPUs (AMD EPYC, Intel Xeon).", "r²SCAN response to a field in VASP, 3 runs (127 to 132 atoms): 691 to 896 s each on 16 vCPUs (AMD EPYC, Intel Xeon).", "r²SCAN+rVV10 force constants in VASP, 3 runs (127 to 132 atoms): 355 to 555 s each on 16 vCPUs (AMD EPYC, Intel Xeon)."]}